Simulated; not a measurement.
{"formula": "Y3SiS2", "space_group": "P-3m1", "property": "orbital make-up of the electronic states", "method": {"name": "r²SCAN, with Löwdin's projections of the states", "program": "our DFT code", "known_error": "In our tests on 61 crystals, our DFT code and VASP agreed within 0.05 eV on a centre and 1 point on a share nine times in ten, but another choice of orbitals often changes a share by 10 to 60% of itself, and typically moves a centre by 0.1 eV, or by 0.3 for an early metal's d and 0.7 for a metal's p."}, "notes": ["Our DFT code projects the states on free atoms' orbitals, made orthogonal by Löwdin's method, and our own script averages over energy, so counts and shares are approximate.", "A shell's centre is the mean energy of the middle 80% of its filled states, over all its element's atoms, and its marks are the means around their 10% and 90% points. Its count includes its share of the bonds, so a formally empty shell has one too.", "Energies are from the Fermi level, and states are counted down to −17 eV. A shell may have gaps between its marks, so its centre is a mean and needn't be a level. Weight in a distant band can pull a mark far out, and the centre too.", "Densities of states are of both spins, and are converged to about 5%, except beside narrow peaks and in dips. Those at the Fermi level are averaged over about 0.1 eV, so beside a steep edge they take in its tail.", "The rest of the states lies in shells that aren't named, such as most elements' outer s, or in no orbital, as between the atoms. Most metals' empty p shells aren't projected on, so their neighbours' counts and shares take in part of that weight.", "The d shell of Y is wide enough to take in part of the neighbours' states, so its weight in the filled states and at the Fermi level can be too high."], "caution": "The crystal's structure or ground state is in some doubt; see the notes after the results.", "structure": {"cell": {"a": 4.013, "c": 9.769}, "sites": [["Y", "1a", 0, 0, 0], ["Y", "2d", "1/3", "2/3", 0.337], ["Si", "1b", 0, 0, 0.5], ["S", "2d", "1/3", "2/3", 0.8413]], "relaxed_in": "r²SCAN", "starting_structure": "a guess, made by putting other elements into another crystal's structure, and relaxing or resizing it with learned potentials"}, "values": {"filled_shells": {"Y 4d": {"electrons_per_atom": 2.0, "centre_eV": null, "lower_mark_eV": null, "upper_mark_eV": -0.5}, "Si 3p": {"electrons_per_atom": 3.2, "centre_eV": -1.65, "lower_mark_eV": -2.7, "upper_mark_eV": -0.6}, "S 3p": {"electrons_per_atom": 4.7, "centre_eV": -5.16, "lower_mark_eV": -6.1, "upper_mark_eV": -4.3}}, "states_at_the_fermi_level_per_eV_per_atom": 0.29, "mean_states_per_eV_per_atom_in_ranges_from_the_fermi_level": {"−1.5 to 0 eV": 0.35, "−0.3 to 0 eV": 0.26, "0 to 0.3 eV": 0.33, "0 to 1.5 eV": 0.46}, "shares_at_the_fermi_level_percent": {"Y 4d": 74, "Si 3p": 11, "S 3p": 8, "the rest": 7}, "states_at_the_fermi_level_per_eV_per_atom_of_its_element": {"Y 4d": 0.43, "Si 3p": 0.19, "S 3p": 0.07}}, "ground_state": {"method": "r²SCAN", "program": "our DFT code", "energy_above_hull_meV_per_atom": 67, "magnetic_order": "none"}, "notes_on_the_results": {"notes": ["Part of Y 4d lies far down, among the s bands, which pull its lower mark down to −9.3 eV, and can pull its centre too, which comes out at −3.34 eV, so neither is given as a value.", "Within 1.5 eV of the Fermi level the density of states, per eV and atom and averaged over about 0.1 eV, is highest (0.65) at the upper end of that range. Within 1.5 eV of the Fermi level it is lowest (0.26) at −0.25 eV.", "The remaining notes are on the crystal's structure and ground state.", "The crystal lies 67 meV per atom above another structure of this formula, one from the Materials Project in space group Immm."]}, "run_times": {"this_property": ["Our DFT code, r²SCAN single point with density of states (6 atoms, 400 k-points, 2,527-point k-mesh for the density of states): 17 s on 16 vCPUs (Intel Xeon)."]}}